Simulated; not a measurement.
{"formula": "CaHCl", "space_group": "P4/nmm", "property": "Seebeck coefficient against doping and temperature", "of": {"carriers": "holes"}, "method": {"name": "Boltzmann equation at a constant relaxation time, on HSE06's bands with spin–orbit coupling, as our own script fitted them to its levels and r²SCAN's", "program": "The DFT code and BoltzTraP2 26.3.1", "known_error": "In our only tests with gaps over 1 eV in r²SCAN, on three oxides and TiCoSb, whose gaps reach 2.2 eV, it fell short of all 14 measured coefficients, typically by a third."}, "notes": ["BoltzTraP2 interpolated the bands from 118 k-points that symmetry leaves distinct, and misses further points near the edges by about 1 meV.", "Each mass is that of one parabolic band with as many holes and the same conductivity or Seebeck coefficient.", "The values without an axis are for grains of all orientations side by side.", "While one sign of carrier conducts, the coefficient depends on how the relaxation time changes with energy, and not on its length. The second set of values has scattering in proportion to the density of states, which in doped crystals missed measurements by more, nearly always falling short, and sometimes had the wrong sign.", "Doping only moves the Fermi level in the static crystal's bands, which is crude at 10²¹ per cm³. Phonon drag and polarons are left out, and whether the crystal can be so doped or so heated isn't calculated.", "The remaining notes are on the crystal's structure and ground state.", "The gap in r²SCAN is typically 20 to 30% too narrow, by our tests."], "caution": "Some of these results are doubtful; see the notes after them.", "values": {"net_doping_per_cm3": [1e+18, 1e+19, 1e+20, 1e+21], "seebeck_coefficient_microvolt_per_K": {"300 K": [722, 523, 324, 122], "600 K": [770, 572, 373, 170], "900 K": [798, 599, 400, 199]}, "seebeck_coefficient_with_scattering_by_density_of_states_microvolt_per_K": {"300 K": [728, 529, 332, 133], "600 K": [779, 580, 381, 177], "900 K": [801, 602, 403, 200]}, "seebeck_coefficient_by_axis_microvolt_per_K": {"a": {"300 K": [725, 526, 327, 124], "600 K": [772, 574, 374, 172], "900 K": [798, 600, 401, 198]}, "c": {"300 K": [665, 467, 269, 79], "600 K": [724, 526, 328, 137], "900 K": [785, 588, 391, 208]}}, "conductivity_over_relaxation_time_1e18_per_ohm_m_s": {"300 K": [0.006, 0.06, 0.61, 6.8], "600 K": [0.0068, 0.068, 0.68, 7.2], "900 K": [0.0071, 0.071, 0.71, 7.3]}, "conductivity_over_relaxation_time_by_axis_1e18_per_ohm_m_s": {"a": {"300 K": [0.0086, 0.086, 0.87, 9.8], "600 K": [0.0098, 0.098, 0.99, 10], "900 K": [0.01, 0.1, 1.0, 11]}, "c": {"300 K": [0.00091, 0.0091, 0.088, 0.64], "600 K": [0.00067, 0.0067, 0.066, 0.56], "900 K": [0.0006, 0.006, 0.06, 0.56]}}, "fermi_level_below_the_valence_band_top_eV": {"300 K": [-0.16, -0.1, -0.04, 0.05], "600 K": [-0.35, -0.23, -0.11, 0.04], "900 K": [-0.56, -0.38, -0.2, 0.01]}, "conductivity_mass_in_electron_masses": {"300 K": [4.7, 4.7, 4.6, 4.2], "600 K": [4.2, 4.2, 4.1, 3.9], "900 K": [4.0, 4.0, 4.0, 3.9]}, "seebeck_mass_in_electron_masses": {"300 K": [5.9, 5.9, 5.7, 4.6], "600 K": [4.3, 4.3, 4.2, 3.7], "900 K": [3.5, 3.5, 3.5, 3.2]}, "highest_power_factor_over_relaxation_time_1e10_W_per_m_K2_s": {"300 K": 11, "600 K": 21, "900 K": 29}, "doping_at_that_power_factor_per_cm3": {"300 K": 6e+20, "600 K": 1e+21, "900 K": 1e+21}, "seebeck_coefficient_at_that_power_factor_microvolt_per_K": {"300 K": 166, "600 K": 170, "900 K": 199}, "gap_of_these_bands_eV": 4.97}, "structure": {"origin_choice": 2, "cell": {"a": 3.806, "c": 6.914}, "sites": [["Ca", "2c", 0.25, 0.25, 0.1914], ["H", "2a", 0.75, 0.25, 0], ["Cl", "2c", 0.25, 0.25, 0.6532]], "relaxed_in": "r²SCAN", "starting_structure": "a calculated one from the Materials Project"}, "ground_state": {"method": "r²SCAN", "program": "dft", "energy_above_hull_meV_per_atom": 0, "magnetic_order": "none"}, "notes_on_the_results": {"notes": ["The bands are r²SCAN's, corrected by a fit to HSE06's own levels at 60 k-points. Near the edges the fit misses a point that is left out of it by about 3 meV, on average.", "The bands have a gap of 4.97 eV, against a gap of 4.25 eV in r²SCAN with spin–orbit coupling.", "Within 0.3 eV of their top, the valence bands have maxima at Z (one valley). Valleys with a barrier of under 15 meV between them count as one.", "The highest power factor is sought among the dopings of 10¹⁷ to 10²¹ per cm³ that give the coefficient the carriers' own sign, and leave the Fermi level within 0.5 eV of the gap. At 600 and 900 K it is still rising at one of those limits."]}, "run_times": {"this_property": ["r²SCAN+SOC single point with band energies, 4 runs (6 atoms, 100 k-points): from 6 s (bands at 3 k-points) to 14 s (bands at 20 k-points) on 4 vCPUs, summing to 41 s.", "r²SCAN+SOC single point with band energies (6 atoms, 100 k-points, bands at 69 k-points): 7 s on 16 vCPUs (AMD EPYC).", "Gaussian-process model of a hybrid's correction to the bands, 3 runs: 1 to 2 s each on 4 vCPUs (AMD EPYC), summing to 4 s.", "HSE06+SOC single point with band energies, 2 runs (6 atoms, 75 k-points, light settings): 27 s (bands at 20 k-points) and 30 s (bands at 28 k-points) on 16 vCPUs (AMD EPYC).", "BoltzTraP2, band interpolation and Boltzmann transport (6 atoms, 4 bands, 118 irreducible k-points): 5 s on 4 vCPUs (AMD EPYC).", "BoltzTraP2, band interpolation and search for valleys (6 atoms, 4 bands, 118 irreducible k-points): 3 s on 4 vCPUs (AMD EPYC).", "Together these used 21 vCPU-minutes."]}}